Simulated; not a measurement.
{"formula": "NbVW14", "space_group": "Cmmm", "property": "optical response and colour of a metal", "method": {"name": "r²SCAN", "program": "dft", "known_error": "In our tests on 21 metals, its reflectance near 633 nm missed the measured one by 4 percentage points in the median, but by 19 to 28 in copper, TiN and AuAl₂, and in an earlier test by 38 in VN."}, "notes": ["The spectrum is that of independent particles, without local fields or spin–orbit coupling. The free electrons' damping isn't calculated, but taken as 0.1 eV. The transitions between bands are smeared by 0.1 eV, and their lifetimes, which would smooth peaks and dips, are left out.", "A reflectance is a flat surface's at normal incidence, and the colour is that of its mirror reflection in daylight. They and ε are means over polarisations. The film is free-standing and has that mean ε, and the sunlight is AM1.5G. The sphere is far smaller than the wavelength, and a value for a range is a mean over photon energy.", "The lowest plasmon is taken as the first energy at which ε₁ rises through zero with an ε₂ under 2, or under 5 if that zero is sharp. The strongest peak of energy loss can lie far higher. Over 8 eV ε₁ often grazes zero, so the plasmon can be many eV wide, and another zero could have counted. Its energy hasn't been tested against measurement."], "structure": {"cell": {"a": 6.326, "b": 8.958, "c": 8.951}, "sites": [["Nb", "2a", 0, 0, 0], ["V", "2b", 0.5, 0, 0], ["W", "2c", 0.5, 0, 0.5], ["W", "2d", 0, 0, 0.5], ["W", "4e", 0.25, 0.25, 0], ["W", "4f", 0.25, 0.25, 0.5], ["W", "8n", 0, 0.2507, 0.2496], ["W", "8o", 0.2522, 0, 0.2505]], "relaxed_in": "r²SCAN", "starting_structure": "a calculated one from the Alexandria database"}, "values": {"unscreened_plasma_energy_of_free_electrons_eV": 6.79, "least_unscreened_plasma_energy_over_polarisations_eV": 6.71, "polarisation_of_plasmon_and_onset": "none, as they are those of the mean ε", "lowest_plasmon_eV": 15.82, "interband_onset_eV": null, "reflectance_percent": {"450 nm": 52, "550 nm": 55, "633 nm": 58, "650 nm": 58}, "permittivity_at_633_nm": {"ε1": -0.2, "ε2": 26}, "interband_ε2": {"0.5 eV": 22, "0.75 eV": 23, "1 eV": 29, "1.25 eV": 31, "1.5 eV": 30, "2 eV": 25, "3 eV": 20, "5 eV": 22}, "plasmonic_quality_−ε1/ε2_at_633_nm": 0.01, "colour_CIELAB": {"L*": 79, "a*": 1, "b*": 3, "C*": 3}, "sunlight_absorbed_by_an_opaque_piece_percent": 38, "daylight_through_a_10_nm_film_percent": 19, "width_of_hyperbolic_range_eV": 0.0, "absorption_of_a_small_sphere_in_water_um2_per_um3": {"400 to 700 nm": 11, "700 to 1350 nm": 4.5}, "mean_interband_ε2_from_800_to_2500_nm": 27}, "ground_state": {"method": "r²SCAN", "program": "dft", "energy_above_hull_meV_per_atom": 10, "magnetic_order": "none"}, "notes_on_the_results": {"notes": ["The free electrons' plasma energy is 6.79 eV (6.8 along a, 6.8 along b and 6.7 along c). The mean ε₁ first rises through zero at 2.01 eV, but with an ε₂ of 25 that is too damped to count as a plasmon. The lowest zero that is sharp, or has little loss, is the plasmon at 15.82 eV.", "Up to 8 eV, the mean ε₂ of the transitions between bands has local peaks of 31 at 1.2 eV and 24 at 5.4 eV. It is already over 1 at 0.3 eV, the lowest energy that is looked at, so no onset is given. A clear window, in which it stays under 1 just above the plasmon, is looked for only where the plasmon lies under 5 eV.", "At 633 nm, by axis, ε is 0.18 + 26i along a, −0.50 + 25i along b and −0.28 + 26i along c.", "The absorption of a small sphere of it in water has no strong, clear peak between 0.5 and 5 eV, but rises to 23 μm² per μm³ by 5 eV. The sphere's plasmon needs ε₁ near −3.5 and a small ε₂.", "From 1.88 eV to 2.04 eV, ε₁ is negative for one polarisation and positive for another. But to count as hyperbolic it has to be larger in size than ε₂ in both, and no such range is 0.05 eV wide. Within that stretch it comes nearest at 2.00 eV, where ε is 0.25 + 26i along a, −0.24 + 25i along b and −0.11 + 25i along c."]}, "run_times": {"this_property": ["r²SCAN single point with independent-particle optics (16 atoms, 256 k-points, 273 bands, k·p interpolation between the k-points): 2.4 min on 16 vCPUs (Intel Xeon)."]}}